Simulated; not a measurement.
{"formula": "SnV2O6", "space_group": "C2/m", "property": "plasma frequency and Fermi velocity", "method": {"name": "r²SCAN", "program": "The DFT code and BoltzTraP2 26.3.1", "known_error": "In our tests on 28 metals, its plasma frequencies missed the measured ones by 13% in the median and were mostly too high, most of all in the magnets Fe and FeSn, at 1.7 and 2.6 times the measured."}, "notes": ["BoltzTraP2 interpolated the bands from 1593 irreducible k-points. The sums over the Fermi surface are at 300 K, without spin–orbit coupling. The plasma frequency is Drude's, unscreened. All electrons are taken to have one mean free path λ, which isn't calculated. Correlations that make electrons heavier are left out.", "These are the figures of the magnetic order that is given, and can change much with that order.", "The remaining notes are on the crystal's structure and ground state.", "Without a U, r²SCAN can turn an insulating oxide or halide with moments into a metal.", "r²SCAN can give a metal moments that are too large, or that the real one lacks, and can choose the wrong order."], "caution": "Some of these results are doubtful; see the notes after them.", "structure": {"cell": {"a": 9.637, "b": 3.471, "c": 6.721, "beta": 116.88}, "sites": [["Sn", "2a", 0, 0, 0], ["V", "4i", 0.1663, 0, 0.6128], ["O", "4i", 0.0211, 0, 0.7076], ["O", "4i", 0.3024, 0, 0.4269], ["O", "4i", 0.3529, 0, 0.8893]], "relaxed_in": "r²SCAN", "starting_structure": "a calculated one from the Alexandria database"}, "values": {"plasma_frequency_eV": 1.68, "rms_fermi_velocity_1e5_m_per_s": 2.69, "resistivity_times_mean_free_path_1e-16_ohm_m2": 51.5, "lowest_plasma_frequency_eV": 0.56, "highest_plasma_frequency_eV": 2.76, "resistivity_times_mean_free_path_along_best_axis_1e-16_ohm_m2": 19.8, "resistivity_times_mean_free_path_along_worst_axis_1e-16_ohm_m2": 352, "spin_polarisation_of_current_percent": 100}, "ground_state": {"method": "r²SCAN", "program": "dft", "energy_above_hull_meV_per_atom": 88, "magnetic_order": "ferromagnetic", "kind_of_order_is_decided_in_this_method": false}, "notes_on_the_results": {"notes": ["The plasma frequency is 2.76 eV along b, 0.72 at 10° from the normal to the ab plane and 0.56 at 10° from a, with a root mean square of 1.68.", "The resistivity times λ is 19.8 × 10⁻¹⁶ Ω m² along b, 203 at 17° from the normal to the ab plane and 352 at 17° from a, with a harmonic mean of 51.5.", "The mean plasma frequency is 1.68 eV for the majority spin and 0.00 eV for the minority spin, which add in squares. In these sums the two spins have 0.17 and 0.00 states per eV and atom. With one relaxation time, the current's spin polarisation is 100%, in favour of the majority spin.", "Its free electrons move almost only along one direction. Such a metal often opens a gap by a Peierls distortion, which needs a larger cell or less symmetry than the relaxation allows.", "The remaining notes are on the crystal's structure and ground state.", "The magnetic order is undecided, since the lowest states are too close to rank with confidence."]}, "run_times": {"this_property": ["r²SCAN single point with band energies, 6 runs (9 atoms, 864 k-points, spin-polarised): from 17 s (bands at 205 k-points) to 26 s (bands at 797 k-points) on 16 vCPUs (AMD EPYC), summing to 2.2 min.", "BoltzTraP2, band interpolation and Boltzmann transport, 3 runs (9 atoms, 5 bands): from 3 s (205 irreducible k-points) to 13 s (1,593 irreducible k-points) on 4 vCPUs (Intel Xeon), summing to 20 s.", "Together these used 36 vCPU-minutes."]}}